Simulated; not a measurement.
{"formula": "Ag2MgSnTe4", "space_group": "I-4", "property": "surface energy and band edges", "of": {"face": "(1 1 2)", "terminations": ["half a plane of Te, with Ag2MgSn at 2.78 Å beneath it as cut", "half a plane of Te, with Ag2MgSn at 0.93 Å beneath it as cut"]}, "method": {"name": "r²SCAN+rVV10 on a slab", "program": "dft"}, "notes": ["The cut leaves half of one plane on each side, and a face that ends in a whole plane can have very different values.", "The cut breaks 8.4 Ag–Te (2.76 to 2.79 Å), 1.4 Mg–Te (2.78 Å) and 1.4 Sn–Te (2.78 Å) bonds per nm², for the two new faces together.", "The slab's two sides differ, so its energy and stress are their means, and any pair of numbers is in the order of the terminations.", "The slab is bare and stoichiometric. A learned potential (PET-OMat) chose its cut.", "The values leave out spin–orbit coupling.", "The remaining notes are on the crystal's structure and ground state.", "r²SCAN+rVV10 puts Cu's and Ag's filled d levels too high, so such a compound's gap is typically 0.6 to 1.1 eV too narrow, and can close.", "With spin–orbit coupling a gap in r²SCAN+rVV10 is usually too narrow, so it needn't be nearer the real one than the gap without."], "caution": "Some of these results are doubtful; see the notes after them.", "values": {"mean_surface_energy_J_per_m2": null, "ionisation_energy_eV": null, "electron_affinity_eV": null}, "structure": {"cell": {"a": 6.453, "c": 12.691}, "sites": [["Ag", "2a", 0, 0, 0], ["Ag", "2c", 0, 0.5, 0.25], ["Mg", "2b", 0, 0, 0.5], ["Sn", "2d", 0, 0.5, 0.75], ["Te", "8g", 0.2481, 0.2499, 0.8759]], "relaxed_in": "r²SCAN+rVV10", "starting_structure": "a calculated one from the Alexandria database", "slab": {"atoms": 40, "thickness_A": 18.5, "surface_cell": {"a": 7.82, "b": 9.13, "gamma": 90.0}}}, "ground_state": {"method": "r²SCAN+rVV10", "program": "dft", "energy_above_hull_meV_per_atom": 35, "magnetic_order": "none"}, "notes_on_the_results": {"notes": ["As cut, the slab has an electric field inside, from a polar cut or from charge that passes between its sides, and it wasn't relaxed. Another termination of this face needn't have one. Such a field tilts a slab's levels, and makes its energy depend on its thickness. So its figures are unreliable, and none is given as a value."], "on_the_method": {"known_error": "None applies, since it gives no value."}}, "run_times": {"this_property": ["The learned potential PET-OMat, first guess at the structure, which DFT may not use (8 atoms): 8 s on 4 vCPUs (AMD EPYC).", "The learned potential PET-OMat, screening and relaxations of candidate slabs, 5 runs (at most 128 atoms): from 32 s (1 face) to 4.8 min (14 faces) on 16 vCPUs, summing to 8.6 min.", "r²SCAN+rVV10 single point, 36 runs: from 21 s (24 atoms, 9 k-points, cell with vacuum) to 6.3 min (80 atoms, 25 k-points, cell with vacuum) on 16 vCPUs (AMD EPYC), summing to 61 min.", "r²SCAN+rVV10 single point, 4 runs (8 atoms): from 28 s (128 k-points) to 36 s (120 k-points) on 4 vCPUs (AMD EPYC), summing to 2.1 min.", "r²SCAN+rVV10 relaxation in a fixed cell, 5 runs (cell with vacuum): from 46 s (24 atoms, 8 k-points, 6 steps) to 3.0 min (40 atoms, 25 k-points, 6 steps) on 16 vCPUs (AMD EPYC), summing to 7.5 min.", "HSE06 single point with band energies (8 atoms, 75 k-points, bands at 2 k-points): 39 s on 16 vCPUs (AMD EPYC).", "HSE06 single point, 3 runs: from 71 s (8 atoms, 75 k-points) to 15 min (24 atoms, 9 k-points, cell with vacuum) on 16 vCPUs (AMD EPYC), summing to 31 min.", "r²SCAN+rVV10 single point with band energies (8 atoms, 75 k-points, bands at 1 k-point): 15 s on 4 vCPUs (AMD EPYC).", "r²SCAN+rVV10 single point with band energies (40 atoms, 15 k-points, bands at 17 k-points, cell with vacuum): 1.9 min on 16 vCPUs (AMD EPYC).", "Together these used 30 vCPU-hours.", "These runs were for 9 cuts of its faces together."]}}